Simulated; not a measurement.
{"material": "amorphous ZrO₂", "defect": "Ca in place of Zr", "method": "These results are calculated by density functional theory, in the hybrid HSE06 unless a key names another functional. The film is modelled by 6 periodic cells, with no surface, which were chosen from 12 for a low energy and a wide gap. First the learned potential PET-MAD-S 1.6 quenched them from the melt at about 70 K/ps, with springs to keep hot anions from pairing. r²SCAN then aged each by keeping whichever of over 100 local disturbances lowered it, and r²SCAN+rVV10 relaxed it to zero stress. Plain r²SCAN then relaxed its atoms once more. Each site is a random Zr atom of a cell. The film only relaxes about the defect, and isn't melted or annealed with it, so an impurity that was there during growth may be bonded otherwise. Our plane-wave PAW DFT code relaxed each charge at fixed volume and spin, first in r²SCAN (500 eV) from distorted starts and from the neighbouring charges' structures, and then in HSE06 (450 eV) from the best of those, at Γ. Spin–orbit coupling and zero-point motion are left out. Charged cells have Kumagai and Oba's correction, and vertical levels that of Gake et al., both in our own code, with the film's dielectric constants from perturbation theory in r²SCAN, at Γ in one to three of its cells.", "known_error": "In our tests, mostly on vacancies, H and main-group guests in oxides and nitrides, a site's thermodynamic level in HSE06 moved by 0.05 eV in VASP at the same structures (root mean square), by 0.2 in a cell four times as large, and by 0.2 with 60% more starts, which moved a mean of six sites by 0.1. Most hardly moved, and a few by 1 eV or more. Those starts moved HSE06's vertical levels by 0.4 eV, and formation energies in both HSE06 and r²SCAN by 0.2, apart from two sites in Si₃N₄. Where we compared them, HSE06's gaps of such cells lay from about 1.5 eV under measured ones (SiO₂ and AlN) to about 1 over (Nb₂O₅), so whether a level near an edge is in a real film's gap isn't settled.", "check_against_measurements": "In HSE06, eleven vertical levels in amorphous oxides were 0.9 eV from measured absorption, photoemission and detrapping energies (root mean square), which misses our bar of 0.6, though an absorption also has the attraction that these leave out. The error in a change was 1.2 eV, against 2.1 for predicting none. HSE06's thermodynamic levels in two silicate glasses failed against redox potentials in melts: under 80% of pairs were in order, and changes were worse than predicting none. A melt compensates each charge and these cells don't, and the errors follow the defect's charge, by about 1 eV for each unit.", "definitions": "A level is the Fermi level at which two relaxed charges are equal in energy, whatever barrier lies between them. A vertical level keeps the atoms of its first charge, and has no attraction between electron and hole. Each method's edges are its own highest filled and lowest empty levels of the same cell with nothing added. They can be tail states, and they and the film's own traps can lie on the miscoordinated atoms that a fast quench leaves. U is the level at which a charge gains an electron less that at which it loses one. It is given only at sites where every carrier is on or beside the defect, and the spin on the Ca changes in both steps with no bond between anions made or broken, so its mean needn't be the difference of the mean levels. A carrier counts as spread if under about half of it lies in a sphere of 15 atoms' volume. So small a cell can't hold a shallow, hydrogen-like state. A state with no unpaired electron is spin-restricted. Each method has its own state of each charge, which is the lowest that it found, except that one with a spread carrier has to be 0.7 eV lower to count, and one with a carrier trapped elsewhere 0.5 eV. Charges that weren't tried can be lower, as the film itself can trap further carriers. A bond is any contact within 0.45 Å of the covalent radii's sum that no third atom bridges at over 80°. Formation energies have the Fermi level at the method's own valence edge, and exchange atoms with fcc Ca and ω-Zr. They leave out what the glass itself gained, where undoing the defect shows a gain. If the Ca held all the change, its formal valence would be the charge plus 4. An atom's spin or share is that in its Voronoi cell.", "charges_tried": ["0", "−1", "−2"], "site": "3 of 6", "place_angstrom": [6.75, 3.14, 5.47], "bonds_of_the_Zr_that_was_there_in_r2scan": "O at 1.99, O at 2.09, O at 2.12, O at 2.20, O at 2.22, O at 2.23, O at 2.33, O at 2.80 Å", "the_host_cells_atoms_by_number_of_bonds_in_r2scan": {"O": {"2": 2, "3": 44, "4": 26}, "Zr": {"5": 1, "6": 14, "7": 17, "8": 4}}, "structure_before_relaxing_made_from_the_r2scan_host": {"lattice_angstrom": [[10.934, -0.122, 0.162], [-0.114, 11.28, 0.072], [0.161, 0.07, 10.862]], "positions_angstrom": {"O1": [3.13, 9.31, 3.2], "O2": [2.6, 5.38, 9.8], "O3": [5.47, 4.79, 5.38], "O4": [10.8, 6.61, 10.31], "O5": [4.55, 7.03, 3.26], "O6": [2.62, 10.76, 8.12], "O7": [4.6, 0.75, 9.43], "O8": [3.43, 4.46, 2.07], "O9": [6.38, 7.21, 7.99], "O10": [10.29, 1.44, 11.53], "O11": [7.09, 6.42, 3.68], "O12": [6.81, 1.28, 4.74], "O13": [9.45, -0.11, 6.65], "O14": [0.7, 9.49, 3.93], "O15": [7.52, 9.7, 7.96], "O16": [8.4, 7.69, 9.93], "O17": [2.09, 2.19, 8.44], "O18": [2.09, 0.56, 2.9], "O19": [9.95, 2.79, 7.47], "O20": [8.09, 10.7, 4.19], "O21": [4.83, 9.09, 8.9], "O22": [7.8, 10.85, 10.19], "O23": [1.36, 7.56, 6.01], "O24": [4.35, 2.72, 0.36], "O25": [3.5, 4.63, 7.32], "O26": [9.49, 7.07, 3.08], "O27": [10.01, 9.75, 10.71], "O28": [7.24, 2.45, 10.12], "O29": [2.85, 8.97, 0.73], "O30": [9.56, 6.37, 6.43], "O31": [8.59, 5.69, 1.14], "O32": [11.3, 3.45, 9.98], "O33": [6.01, 9.33, 2.89], "O34": [0.92, 5.54, 1.14], "O35": [10.4, 11.09, 2.65], "O36": [4.42, 11.37, 4.52], "O37": [10.81, 5.21, 4.39], "O38": [1.76, 3.09, 3.58], "O39": [4.76, 0.81, 1.92], "O40": [8.69, 3.93, 5.16], "O41": [4.44, 7.04, 6.27], "O42": [0.84, 10.7, 6.16], "O43": [-0.87, 3.77, 2.12], "O44": [10.79, 1.36, 4.8], "O45": [3.03, 5.32, 4.55], "O46": [4.48, 3.01, 3.83], "O47": [6.97, 3.86, 3.37], "O48": [7.43, 1.69, 7.17], "O49": [7.08, 4.29, 7.31], "O50": [3.61, 6.7, 0.73], "O51": [1.58, 7.08, 3.39], "O52": [0.49, 8.33, 1.2], "O53": [8.52, -2.15, 1.88], "O54": [2.6, 1.38, 5.91], "O55": [9.32, 8.7, 5.12], "O56": [7.27, 0.68, 1.59], "O57": [3.28, 9.25, 5.98], "O58": [-0.09, 0.63, 8.6], "O59": [2.0, -0.06, 10.96], "O60": [5.85, 5.12, 1.22], "O61": [8.75, 4.98, 9.45], "O62": [4.89, 2.57, 6.55], "O63": [2.16, 8.43, 9.18], "O64": [5.61, 5.13, 9.49], "O65": [1.75, 2.48, 11.95], "O66": [5.15, 10.12, 0.27], "O67": [11.18, 5.35, 8.0], "O68": [6.61, 9.12, 5.47], "O69": [5.36, 10.92, 7.0], "O70": [6.27, 7.72, 11.27], "O71": [10.48, 8.63, 8.12], "O72": [1.26, 3.57, 6.27], "Zr73": [9.7, 6.71, 8.46], "Zr74": [10.09, 10.6, 4.74], "Zr75": [8.11, 3.04, 8.47], "Zr76": [9.52, 7.8, 0.93], "Zr77": [0.22, 1.96, 2.57], "Zr78": [1.01, 1.56, 10.16], "Zr79": [1.61, 5.07, 3.0], "Zr80": [6.15, 0.06, 3.25], "Zr81": [8.96, -0.27, 1.03], "Zr82": [0.53, 1.47, 6.7], "Zr83": [10.26, 4.59, 0.39], "Zr84": [1.49, 9.95, 1.99], "Zr85": [1.77, 4.26, 8.33], "Zr86": [3.31, 3.48, 5.48], "Zr87": [4.24, 4.82, 10.97], "Zr88": [5.41, 5.53, 7.36], "Zr89": [6.99, 5.89, -0.26], "Zr90": [7.69, 8.39, 3.82], "Zr91": [8.64, 5.02, 3.35], "Zr92": [4.13, 0.97, 7.46], "Zr93": [3.44, 10.21, 9.93], "Zr94": [5.26, 5.06, 3.3], "Zr95": [5.36, 8.72, 6.94], "Zr96": [4.59, 8.38, 1.72], "Zr97": [3.38, 2.28, 2.22], "Zr98": [1.96, 7.23, 10.82], "Zr99": [10.34, 4.45, 6.24], "Zr100": [7.32, 11.15, 6.26], "Zr101": [2.62, 10.86, 4.73], "Zr102": [10.79, 7.36, 4.73], "Zr103": [9.37, 10.25, 8.75], "Zr104": [3.12, 7.51, 4.69], "Zr105": [1.57, 9.12, 7.35], "Zr106": [6.62, 9.15, 9.83], "Zr107": [5.93, 1.19, 10.98], "Ca108": [6.75, 3.14, 5.47]}}, "gap_in_hse06_ev": 5.15, "gap_in_r2scan_ev": 3.99, "levels": [{"charges": "0/−1", "above_valence_edge_in_hse06_ev": 2.26, "below_conduction_edge_in_hse06_ev": 2.88, "above_valence_edge_in_r2scan_ev": 1.21, "notes_on_hse06": ["Here the spin changes on the atoms beside the Ca, and hardly on the Ca itself."]}, {"charges": "−1/−2", "above_valence_edge_in_hse06_ev": 1.19, "below_conduction_edge_in_hse06_ev": 3.96, "above_valence_edge_in_r2scan_ev": 0.51, "notes_on_hse06": ["Here the spin changes on the atoms beside the Ca, and hardly on the Ca itself."]}, {"charges": "0/−2", "above_valence_edge_in_hse06_ev": 1.73, "below_conduction_edge_in_hse06_ev": 3.42, "above_valence_edge_in_r2scan_ev": 0.86}], "vertical_levels": [{"from_charge": "−1", "to_charge": "−2", "above_valence_edge_in_hse06_ev": 2.96, "below_conduction_edge_in_hse06_ev": 2.18}], "states_in_hse06": [{"charge": "0", "unpaired_electrons": 0, "carriers": "on or beside the defect", "lowest_of_the_charges_tried_at_fermi_levels": "below 1.73 eV", "formation_energy_in_r2scan_ev": 5.61, "bonds_of_the_added_Ca": "O at 2.27, O at 2.28, O at 2.35, O at 2.35, O at 2.38, O at 2.42, O at 2.48, O at 2.83 Å", "new_bonds_between_anions": ["O12–O20 at 1.44 Å"], "other_minima": [{"uncorrected_energy_over_this_in_hse06_ev": 0.36, "unpaired_electrons": 0, "carriers": "some trapped elsewhere in the film"}, {"uncorrected_energy_over_this_in_hse06_ev": 1.12, "unpaired_electrons": 2, "carriers": "some trapped elsewhere in the film"}], "unpaired_electrons_tried_in_either_method": [0, 2], "starts": {"HSE06": 3, "r²SCAN": 23}, "largest_force_ev_per_angstrom": 0.035, "relaxed_positions_of_atoms_that_moved_over_0.15_angstrom": {"O9": [6.43, 7.14, 7.85], "O12": [7.27, 0.88, 4.49], "O20": [8.02, 11.04, 4.31], "O36": [4.48, 11.48, 4.61], "O40": [8.8, 3.98, 5.05], "O47": [6.97, 3.88, 3.16], "O48": [7.43, 1.5, 7.27], "O55": [9.29, 8.84, 4.93], "Zr74": [10.24, 10.65, 4.82], "Zr80": [5.94, -0.1, 3.14], "Zr100": [7.37, 11.0, 6.45], "Ca108": [6.78, 2.99, 5.4]}}, {"charge": "−1", "unpaired_electrons": 1, "carriers": "on or beside the defect", "formation_energy_in_r2scan_ev": 6.82, "correction_included_in_hse06_ev": 0.18, "bonds_of_the_added_Ca": "O at 2.19, O at 2.25, O at 2.29, O at 2.33, O at 2.33, O at 2.56, O at 2.75, O at 2.83 Å", "atoms_with_most_spin": [{"atom": "O47", "spin": 0.81, "from_the_added_atom_angstrom": 2.7, "bonds": "Zr at 2.15, Zr at 2.21, Ca at 2.75 Å"}, {"atom": "O60", "spin": 0.13, "from_the_added_atom_angstrom": 4.8, "bonds": "Zr at 2.02, Zr at 2.17, Zr at 2.20 Å"}], "other_minima": [{"uncorrected_energy_over_this_in_hse06_ev": 0.64, "unpaired_electrons": 1}], "unpaired_electrons_tried_in_either_method": [1], "starts": {"HSE06": 3, "r²SCAN": 12}, "largest_force_ev_per_angstrom": 0.017, "relaxed_positions_of_atoms_that_moved_over_0.15_angstrom": {"O9": [6.47, 7.15, 7.72], "O12": [7.13, 0.95, 4.81], "O19": [9.8, 2.76, 7.33], "O20": [8.32, 10.53, 3.49], "O28": [7.2, 2.6, 10.26], "O35": [10.59, 11.03, 2.57], "O40": [8.66, 4.04, 4.94], "O47": [7.01, 3.9, 2.97], "O48": [7.29, 1.54, 7.58], "O53": [8.28, -2.39, 1.57], "O62": [4.72, 2.62, 6.67], "O68": [6.66, 9.32, 5.42], "Zr81": [8.92, -0.36, 1.25], "Zr82": [0.4, 1.44, 6.6], "Zr91": [8.73, 5.16, 3.29], "Zr100": [7.25, 11.19, 6.56], "Ca108": [6.72, 2.98, 5.54]}}, {"charge": "−2", "unpaired_electrons": 0, "lowest_of_the_charges_tried_at_fermi_levels": "above 1.73 eV", "formation_energy_in_r2scan_ev": 7.33, "correction_included_in_hse06_ev": 0.46, "bonds_of_the_added_Ca": "O at 2.20, O at 2.26, O at 2.27, O at 2.36, O at 2.39, O at 2.44, O at 2.68, O at 2.82 Å", "unpaired_electrons_tried_in_either_method": [0], "starts": {"HSE06": 2, "r²SCAN": 9}, "largest_force_ev_per_angstrom": 0.017, "relaxed_positions_of_atoms_that_moved_over_0.15_angstrom": {"O9": [6.49, 7.14, 7.73], "O12": [7.14, 0.94, 4.8], "O20": [8.32, 10.52, 3.48], "O28": [7.2, 2.6, 10.23], "O35": [10.59, 11.04, 2.57], "O40": [8.76, 4.02, 5.05], "O47": [6.98, 3.91, 3.17], "O48": [7.33, 1.52, 7.58], "O53": [8.26, -2.39, 1.56], "O62": [4.76, 2.6, 6.68], "O68": [6.67, 9.3, 5.42], "Zr81": [8.92, -0.37, 1.25], "Zr100": [7.26, 11.19, 6.54]}}]}